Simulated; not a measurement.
{"formula": "BaCuScS3", "space_group": "Cmcm", "property": "point defect", "of": {"defect": "Cu vacancy"}, "method": {"name": "r²SCAN supercell at one k-point, searched from several starting structures in PBEsol, corrected for its size, and set against HSE06's band edges", "program": "VASP 6.6.1, with our DFT code for the band edges and the permittivity, and pydefect 0.10.1 for the correction", "known_error": "This sort of defect wasn't checked systematically, but donors' levels deeper than 0.1 eV were 0.4 eV from measured ones on average, and anion vacancies' 0.6 eV; formation energies were 0.5 eV off for Schottky and Frenkel pairs, nearly all in halides, and a like calculation of neutral oxygen vacancies was 0.8 eV off."}, "notes": ["Charges from +1 to −1 were calculated, in a supercell of 60 atoms whose images lie 9.8 Å apart. There, at one mean-value k-point, away from Γ, VASP relaxed eight defect structures with PBEsol, and then, with r²SCAN, the best at each charge that the defect held. A relaxation stops, often at its first step in the second functional, once it is predicted to gain under 4 meV more in the first or 8 meV in the second, and that gain is counted. One that runs out of steps may have up to 50 meV left. The size correction (after Kumagai and Oba) uses a static permittivity of 13.6 to 19.8 by axis.", "The remaining notes are on the crystal's structure and ground state.", "r²SCAN puts Cu's and Ag's filled d levels too high, so such a compound's gap is typically 0.6 to 1.1 eV too narrow, and can close."], "structure": {"cell": {"a": 3.894, "b": 13.446, "c": 9.804}, "sites": [["Ba", "4c", 0, 0.256, 0.25], ["Cu", "4c", 0, 0.5329, 0.25], ["Sc", "4a", 0, 0, 0], ["S", "4c", 0, 0.9375, 0.25], ["S", "8f", 0, 0.3732, 0.5544]], "relaxed_in": "r²SCAN", "starting_structure": "a calculated one from the Materials Project"}, "values": {"host_band_gap_eV": 1.77, "stable_charges": [0, -1], "transition_levels": [{"charges": "0/-1", "above_valence_band_eV": 0.03, "below_conduction_band_eV": 1.74, "kind": "shallow acceptor"}], "formation_energy_with_fermi_level_at_valence_band_top_eV": {"+1": 1.35, "0": 0.8, "-1": 0.83}, "formation_energy_with_fermi_level_in_mid_gap_eV": -0.05, "growth_for_these_energies": {"favours_the_defect": "most", "chemical_potentials_from_elements_at_0_K_eV": {"Cu": -0.73}, "in_equilibrium_with": ["solid Ba₃Sc₂S₆ from our own calculations", "solid BaS₃ from the Materials Project", "solid BaSc₂S₄ (structure by analogy)"]}, "opposite_growth": {"chemical_potentials_from_elements_at_0_K_eV": {"Cu": 0.0}, "in_equilibrium_with": ["elemental Cu"], "adds_to_formation_energy_eV": 0.73}}, "ground_state": {"method": "r²SCAN", "program": "our DFT code", "energy_above_hull_meV_per_atom": 0, "magnetic_order": "none"}, "notes_on_the_results": {"notes": ["Aligned by the mean electrostatic potential, HSE06's valence-band top lies 0.56 eV below r²SCAN's, and its conduction-band bottom 0.15 eV above r²SCAN's, whose gap is 1.06 eV with the supercell's settings. Unless it is said below, a deep level stays put while those edges move, so its depth changes by that edge's shift.", "The level (0/−1) is shallow: no deeper state of its hole was found by a search that began in PBEsol, and a hydrogen-like model with a calculated band mass of 0.69 free-electron masses binds it by roughly 0.032 eV. No positive state was found to be stable in the gap (though the crossing (+1/−1) lies only 0.26 eV inside the valence band).", "At a charge of −1, its 4 nearest S (at first 2.30 to 2.33 Å away) move about 0.05 Å outwards.", "At a charge of +1 it or the atoms near it can rearrange, but the best such structure that was found misses being stable by 0.55 eV where it comes nearest: its 4 nearest S (at first 2.30 to 2.33 Å away) move by up to 0.1 Å outwards and 0.8 Å inwards, and two S have formed a bond of 2.12 Å.", "With the Fermi level less than 0.94 eV below the conduction-band bottom its energy is below zero, so it would form until it had pushed the Fermi level back."]}, "run_times": {"this_property": ["Our DFT code, r²SCAN single point (12 atoms, 48 k-points): 8 s on 4 vCPUs (AMD EPYC).", "Our DFT code, HSE06 single point with band energies (12 atoms, 81 k-points, bands at 1 k-point): 2.0 min on 16 vCPUs (AMD EPYC).", "Our DFT code, r²SCAN single point with band energies (12 atoms, 96 k-points, bands at 4 k-points): 14 s on 4 vCPUs (AMD EPYC).", "Our DFT code, r²SCAN DFPT Γ-point phonons, permittivity and Born charges with their ground state (12 atoms, 96 k-points, further k-points of its own for the field's response): 51 s on 16 vCPUs (AMD EPYC).", "pydefect, finite-size charge corrections, 8 runs: 2 to 3 s each on 4 vCPUs, summing to 17 s.", "Its runs, timed or not, include those on the perfect crystal, and any on an element, but not those behind its hull of competing phases."]}}